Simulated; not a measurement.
{"formula": "C8H6Br4", "space_group": "P-1", "property": "electric field gradients and quadrupole couplings", "method": {"name": "r²SCAN+rVV10", "program": "dft", "known_error": "In our tests on 74 crystals, 83 quadrupole couplings of various elements lay typically 10% from the measured ones, and within 25% four times in five, though small ones can be far off."}, "notes": ["The gradients are for atoms at rest. Vzz is the tensor's principal value of largest size. A coupling is the size of eQVzz/h, for the isotope's tabulated quadrupole moment Q (Stone, IAEA, INDC(NDS)-0833, 2021). A site's number counts its element's sites in the structure's order.", "Our tests had no ²H. Where water or a CH₃, NH₃ or NH₄ group turns, a measured coupling is an average, and can be far smaller.", "The remaining notes are on the crystal's structure and ground state.", "In a crystal of molecules, the gap in r²SCAN+rVV10 was typically 35 to 45% narrower than by G₀W₀ in our tests."], "values": {"sites": {"C1": {"Vzz_1e21_V_per_m2": 4.7, "asymmetry": 0.31}, "C2": {"Vzz_1e21_V_per_m2": 2.13, "asymmetry": 0.29}, "C3": {"Vzz_1e21_V_per_m2": 2.61, "asymmetry": 0.17}, "C4": {"Vzz_1e21_V_per_m2": -3.14, "asymmetry": 0.57}, "H1": {"Vzz_1e21_V_per_m2": 2.75, "asymmetry": 0.03, "isotope": "2H", "quadrupole_coupling_size_MHz": 0.19, "highest_NQR_line_MHz": 0.144}, "H2": {"Vzz_1e21_V_per_m2": 2.74, "asymmetry": 0.03, "isotope": "2H", "quadrupole_coupling_size_MHz": 0.189, "highest_NQR_line_MHz": 0.143}, "H3": {"Vzz_1e21_V_per_m2": 2.78, "asymmetry": 0.08, "isotope": "2H", "quadrupole_coupling_size_MHz": 0.192, "highest_NQR_line_MHz": 0.148}, "Br1": {"Vzz_1e21_V_per_m2": 72.5, "asymmetry": 0.02, "Vzz_axis": "towards a neighbouring C", "isotope": "79Br", "quadrupole_coupling_size_MHz": 541, "highest_NQR_line_MHz": 271}, "Br2": {"Vzz_1e21_V_per_m2": 76.4, "asymmetry": 0.12, "Vzz_axis": "towards a neighbouring C", "isotope": "79Br", "quadrupole_coupling_size_MHz": 570, "highest_NQR_line_MHz": 286}}}, "structure": {"cell": {"a": 4.272, "b": 7.339, "c": 8.697, "alpha": 72.47, "beta": 83.65, "gamma": 85.02}, "sites": [["C", "2i", 0.0084, 0.2078, 0.1458], ["C", "2i", 0.2606, 0.0995, 0.074], ["C", "2i", 0.3708, 0.1747, 0.9114], ["C", "2i", 0.3951, 0.9229, 0.1609], ["H", "2i", 0.1393, 0.882, 0.7557], ["H", "2i", 0.1325, 0.6951, 0.9444], ["H", "2i", 0.2688, 0.3109, 0.8416], ["Br", "2i", 0.1925, 0.3783, 0.2484], ["Br", "2i", 0.2559, 0.8096, 0.3812]], "relaxed_in": "r²SCAN+rVV10", "starting_structure": "a measured one from the Crystallography Open Database"}, "ground_state": {"method": "r²SCAN+rVV10", "program": "dft", "energy_above_hull_meV_per_atom": 141, "magnetic_order": "none"}, "notes_on_the_results": {"notes": ["By Löwdin's projections, Br1's p orbital along the axis of Vzz holds 1.23 electrons, and the two across it 1.96 each on average; Br2's p orbital along the axis of Vzz holds 1.18 electrons, and the two across it 1.94 each on average. These counts move charge from anions to cations, so they compare only between sites with like neighbours, and to about 0.03 electron. In our tests such counts followed large changes of a gradient, but not always those of about 10%."]}, "run_times": {"this_property": ["r²SCAN+rVV10 single point with electric field gradients (18 atoms, 160 k-points): 6 s on 16 vCPUs (AMD EPYC).", "r²SCAN+rVV10 single point (18 atoms, 160 k-points): 10 s on 16 vCPUs (AMD EPYC).", "Together these used 4.3 vCPU-minutes."]}}